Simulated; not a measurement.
{"formula": "Fe3SnC", "space_group": "Pm-3m", "property": "magnetic moments under pressure", "method": {"name": "r²SCAN, from cells of slightly less and more volume with the shape and atoms relaxed, at 0 K", "program": "dft", "known_error": "In our tests of r²SCAN on three strongly magnetic metals, the net moment's fall with pressure was within 12% of the measured one in two of them, but three times too small in YFe₂, and in 29 crystals whose d ln m/d ln V was 1 or more, another meta-GGA found no magnetic order in half, and typically differed by a factor of two in the rest."}, "notes": ["The values leave out spin–orbit coupling.", "The remaining notes are on the crystal's structure and ground state.", "r²SCAN puts the magnetic metals Cr, Fe and Co too low in energy beside many of their compounds, so one that has been made can seem unstable, most of all where that element is among its competing phases. r²SCAN puts grey tin, the reference for Sn, about 0.1 eV per atom too far below white tin, the metal (against the real difference in Mehl et al., arXiv:2010.07168). So a metal's formation energy can be about 0.1 eV too high for each Sn atom, as our fit to measured intermetallics also finds, with a wide scatter. That changes its energy above the hull only where elemental Sn is a competing phase.", "r²SCAN can give a metal moments that are too large, or that the real one lacks, and can choose the wrong order."], "caution": "The crystal's structure or ground state is in some doubt; see the notes after the results.", "values": {"log_moment_slope_with_log_volume": 1.37, "hydrostatic_bulk_modulus_GPa": 145}, "structure": {"cell": {"a": 3.929}, "sites": [["Fe", "3c", 0, 0.5, 0.5], ["Sn", "1a", 0, 0, 0], ["C", "1b", 0.5, 0.5, 0.5]], "relaxed_in": "r²SCAN", "starting_structure": "a calculated one from the Materials Project"}, "ground_state": {"method": "r²SCAN", "program": "dft", "energy_above_hull_meV_per_atom": 172, "magnetic_order": "antiferromagnetic"}, "notes_on_the_results": {"notes": ["With 2% less and more volume (steps of 0.02 in ln V), and the shape and atoms relaxed, in the same magnetic order, the pressure changes by +3.06 and −2.75 GPa, which is a bulk modulus of 145 GPa.", "The integral of the spin density's size, which is 1.53 μB per atom, changes by −2.74% when squeezed and by +2.72% when stretched, so d ln m/d ln V is 1.37.", "The remaining notes are on the crystal's structure and ground state.", "In its magnetic order, a distortion strains the crystal by up to 2.7%, which is averaged out in the structure that is given."]}, "run_times": {"this_property": ["r²SCAN relaxation in a fixed cell, 5 runs (10 atoms, 9×9×9 k-mesh, spin-polarised, 1 step): 9 to 11 s each on 16 vCPUs (AMD EPYC), summing to 51 s."]}}